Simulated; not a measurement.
{"formula": "PdSBr2", "space_group": "P-1", "property": "orbital make-up of the electronic states", "method": {"name": "r²SCAN+rVV10, with Löwdin's projections of the states", "program": "our DFT code", "known_error": "In our tests on 61 crystals, our DFT code and VASP agreed within 0.05 eV on a centre and 1 point on a share nine times in ten, but another choice of orbitals often changes a share by 10 to 60% of itself, and typically moves a centre by 0.1 eV, or by 0.3 for an early metal's d and 0.7 for a metal's p."}, "notes": ["Our DFT code projects the states on free atoms' orbitals, made orthogonal by Löwdin's method, and our own script averages over energy, so counts and shares are approximate.", "A shell's centre is the mean energy of the middle 80% of its filled states, over all its element's atoms, and its marks are the means around their 10% and 90% points. Its count includes its share of the bonds, so a formally empty shell has one too.", "Energies are from the valence-band top, and states are counted down to −12 eV, or −17 for S 3p and Br 4p. A shell may have gaps between its marks, so its centre is a mean and needn't be a level. Weight in a distant band can pull a mark far out, and the centre too.", "The shares of the highest filled and the lowest empty state are means over any states that are degenerate with them. Those within 0.3 eV can differ, since a flatter band nearby can outweigh that state.", "The rest of the states lies in shells that aren't named, such as most elements' outer s, or in no orbital, as between the atoms. Most metals' empty p shells aren't projected on, so their neighbours' counts and shares take in part of that weight.", "These states are calculated without spin–orbit coupling, which would split Br 4p.", "The remaining notes are on the crystal's structure and ground state.", "In our tests on compounds of Rh, Ir, Pd, Pt or Au with oxygen or a halogen, the gap in r²SCAN+rVV10 was typically 30 to 50% narrower than HSE06's, which may itself be too wide."], "structure": {"cell": {"a": 4.075, "b": 6.647, "c": 8.346, "alpha": 104.78, "beta": 107.33, "gamma": 101.68}, "sites": [["Pd", "2i", 0.2489, 0.2396, 0.5006], ["S", "2i", 0.2973, 0.0152, 0.6666], ["Br", "2i", 0.2544, 0.1968, 0.9208], ["Br", "2i", 0.1793, 0.4593, 0.2941]], "relaxed_in": "r²SCAN+rVV10", "starting_structure": "a calculated one, made by putting other elements into a structure from the Materials Project or the Crystallography Open Database and relaxing it with the learned potential PET-OMat"}, "values": {"filled_shells": {"Pd 4d": {"electrons_per_atom": 8.9, "centre_eV": -2.3, "lower_mark_eV": -5.0, "upper_mark_eV": -0.6}, "S 3p": {"electrons_per_atom": 4.1, "centre_eV": -4.0, "lower_mark_eV": -6.5, "upper_mark_eV": -0.6}, "Br 4p": {"electrons_per_atom": 5.2, "centre_eV": -2.59, "lower_mark_eV": -5.2, "upper_mark_eV": -0.7}}, "shares_within_0.3_eV_of_the_valence_band_top_percent": {"Pd 4d": 40, "Br 4p": 29, "S 3p": 24, "the rest": 6}, "shares_within_0.3_eV_of_the_conduction_band_bottom_percent": {"Pd 4d": 35, "S 3p": 33, "Br 4p": 25, "the rest": 7}, "shares_of_the_highest_filled_state_percent": {"Br 4p": 38, "Pd 4d": 36, "S 3p": 21, "the rest": 5}, "shares_of_the_lowest_empty_state_percent": {"Pd 4d": 35, "S 3p": 32, "Br 4p": 24, "the rest": 9}}, "ground_state": {"method": "r²SCAN+rVV10", "program": "our DFT code", "energy_above_hull_meV_per_atom": 28, "magnetic_order": "none"}, "run_times": {"this_property": ["Our DFT code, r²SCAN+rVV10 single point with density of states (8 atoms, 112 k-points, 1,008-point k-mesh for the density of states): 15 s on 16 vCPUs (AMD EPYC)."]}}